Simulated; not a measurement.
{"formula": "LiY2Te3", "space_group": "Immm", "property": "optical response and colour of a metal", "method": {"name": "r²SCAN+rVV10", "program": "dft", "known_error": "In our tests on 21 metals, its reflectance near 633 nm missed the measured one by 4 percentage points in the median, but by 19 to 28 in copper, TiN and AuAl₂, and in an earlier test by 38 in VN."}, "notes": ["The spectrum is that of independent particles, without local fields or spin–orbit coupling. The free electrons' damping isn't calculated, but taken as 0.1 eV. The transitions between bands are smeared by 0.1 eV, and their lifetimes, which would smooth peaks and dips, are left out.", "A reflectance is a flat surface's at normal incidence, and the colour is that of its mirror reflection in daylight. They and ε are means over polarisations. The film is free-standing and has that mean ε, and the sunlight is AM1.5G. The sphere is far smaller than the wavelength, and a value for a range is a mean over photon energy.", "The lowest plasmon is taken as the first energy at which ε₁ rises through zero with an ε₂ under 2, or under 5 if that zero is sharp. The strongest peak of energy loss can lie far higher."], "structure": {"cell": {"a": 4.292, "b": 6.114, "c": 12.947}, "sites": [["Li", "2a", 0, 0, 0], ["Y", "4i", 0, 0, 0.3321], ["Te", "2d", 0.5, 0, 0.5], ["Te", "4j", 0.5, 0, 0.1602]], "relaxed_in": "r²SCAN+rVV10", "starting_structure": "a calculated one from the Alexandria database"}, "values": {"unscreened_plasma_energy_of_free_electrons_eV": 3.46, "least_unscreened_plasma_energy_over_polarisations_eV": 2.8, "polarisation_of_plasmon_and_onset": "along a", "lowest_plasmon_eV": 1.4, "interband_onset_eV": null, "width_of_clear_window_above_plasmon_eV": 0.63, "reflectance_percent": {"450 nm": 27, "550 nm": 22, "633 nm": 18, "650 nm": 17}, "permittivity_at_633_nm": {"ε1": 5.8, "ε2": 1.1}, "interband_ε2": {"0.5 eV": 1.1, "0.75 eV": 0.67, "1 eV": 2.8, "1.25 eV": 1.6, "1.5 eV": 0.92, "2 eV": 0.98, "3 eV": 5.3, "5 eV": 8.6}, "colour_CIELAB": {"L*": 54, "a*": -2, "b*": -10, "C*": 10}, "sunlight_absorbed_by_an_opaque_piece_percent": 67, "daylight_through_a_10_nm_film_percent": 76, "width_of_hyperbolic_range_eV": 0.0, "absorption_of_a_small_sphere_in_water_um2_per_um3": {"400 to 700 nm": 4.8, "700 to 1350 nm": 16}, "mean_interband_ε2_from_800_to_2500_nm": 1.5}, "ground_state": {"method": "r²SCAN+rVV10", "program": "dft", "energy_above_hull_meV_per_atom": 7, "magnetic_order": "none"}, "notes_on_the_results": {"notes": ["The free electrons' plasma energy is 3.46 eV (3.9 along a, 3.6 along b and 2.8 along c). The plasmon is given for light polarised along a, where the crystal conducts best. With the transitions between bands, the lowest plasmon lies at 1.40 eV, where that polarisation's ε₁ rises through zero and ε₂, with the free electrons' part, is 0.64. By axis, the lowest plasmons are: 1.40 eV along a, 1.29 eV along b and none under 8 eV (a zero at 0.81 eV is too damped) along c.", "Up to 8 eV, the mean ε₂ of the transitions between bands has local peaks of 3.3 at 1.1 eV, 8.6 at 4.0 eV and 11 at 5.5 eV. For light polarised along a, the ε₂ of the transitions between bands is already over 1 at 0.3 eV, the lowest energy that is looked at, so no onset is given. But it falls under 1 higher up. Counting only energies below 5 eV, it stays there longest from 0.47 eV, and that stretch ends at 2.03 eV. It stays under 1 from the plasmon up to 2.03 eV, which is a clear window of 0.63 eV.", "At 633 nm, depending on the polarisation, it reflects 16% along a, 18% along b and 19% along c, a contrast of 3 points.", "Between 0.5 and 5 eV, a small sphere of it in water absorbs with its most prominent peak at 1.18 eV, where its cross-section for each volume is 58 μm² per μm³ and ε is −3.6 + 1.0i for the polarisation that absorbs most. The sphere's plasmon needs ε₁ near −3.5 and a small ε₂.", "From 0.81 eV to 1.13 eV, ε₁ is negative for one polarisation and positive for another, and that is the widest of several such stretches. But to count as hyperbolic it has to be larger in size than ε₂ in both, and no such range is 0.05 eV wide. Within that stretch it comes nearest at 0.92 eV, where ε is −11 + 2.1i along a, −6.5 + 2.3i along b and 3.1 + 6.1i along c."]}, "run_times": {"this_property": ["r²SCAN+rVV10 single point with independent-particle optics (6 atoms, 360 k-points, 180-point k-mesh for the optics, 96 bands, k·p interpolation between the k-points): 97 s on 4 vCPUs (Intel Xeon)."]}}